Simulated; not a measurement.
{"formula": "NiAuSn4", "space_group": "P2_1/c", "property": "Mössbauer parameters", "of": {"nucleus": "197Au"}, "method": {"name": "r²SCAN", "program": "dft", "known_error": "Those of linear gold(I) were 11 to 38% too small, and those of square-planar gold(III) up to 1.9 mm/s off, most of all where the measured one is near zero."}, "notes": ["Spin–orbit coupling is left out, which can move the gradients at and beside Au and Sn. In our tests it moved some heavy elements' by next to nothing, and Bi's in Bi₂Se₃ by over half.", "The line was fitted to shifts from −1.47 to +2.45 mm/s, so one outside that range may be further off.", "The remaining notes are on the crystal's structure and ground state.", "r²SCAN puts grey tin, the reference for Sn, about 0.1 eV per atom too far below white tin, the metal (against the real difference in Mehl et al., arXiv:2010.07168). So a metal's formation energy can be about 0.1 eV too high for each Sn atom, as our fit to measured intermetallics also finds, with a wide scatter. That changes its energy above the hull only where elemental Sn is a competing phase."], "structure": {"cell": {"a": 6.503, "b": 6.537, "c": 6.615, "beta": 97.33}, "sites": [["Ni", "2a", 0, 0, 0], ["Au", "2d", 0.5, 0, 0.5], ["Sn", "4e", 0.0726, 0.1495, 0.6604], ["Sn", "4e", 0.3613, 0.6213, 0.6059]], "relaxed_in": "r²SCAN", "starting_structure": "a calculated one from the Alexandria database"}, "values": {"sites": {"Au": {"isomer_shift_mm_per_s": null, "quadrupole_splitting_mm_per_s": 2.46, "Vzz_1e21_V_per_m2": 22.6, "asymmetry": 0.39, "Vzz_axis": "at 79° to its shortest bond (to Sn)"}}}, "ground_state": {"method": "r²SCAN", "program": "dft", "energy_above_hull_meV_per_atom": 89, "magnetic_order": "none"}, "notes_on_the_results": {"notes": ["The parameters are for atoms at rest. Velocities are for the γ ray of 77.3 keV. The splitting has the sign of eQVzz, for the ground level's tabulated quadrupole moment Q of +547 mb (Stone, IAEA, INDC(NDS)-0833, 2021).", "At Au the isomer shift comes out as +4.06 mm/s.", "By Löwdin's projections in the DFT code, Au's d orbitals hold 9.64 electrons, and dxy + dx²−y² − (dxz + dyz)/2 − dz² is −0.11, with z along the axis of Vzz. These counts move charge from anions to cations, so they compare only between sites with like neighbours, and to about 0.03 electron. A positive imbalance makes Vzz more positive, but uneven p orbitals, which aren't counted, often outweigh it.", "The isomer shift is against a source in Pt, from the density at the nucleus by a straight line that is fitted to the measured shifts of 12 sites. It misses those by nearly a fifth of their range, so the shift isn't given as a value."]}, "run_times": {"this_property": ["r²SCAN single point with electric field gradients (12 atoms, 700 k-points): 63 s on 16 vCPUs (Intel Xeon).", "r²SCAN single point with electric field gradients on a coarser k-mesh as a check (12 atoms, 320 k-points): 48 s on 4 vCPUs (Intel Xeon).", "r²SCAN single point (12 atoms, 320 k-points): 32 s on 16 vCPUs (Intel Xeon).", "Together these used 29 vCPU-minutes."]}}